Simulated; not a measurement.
{"series": "recombinative desorption, as the site changes (reaction: H* + H* → H₂(g); crystal: Ge; face: (001)-2×1; cover of the other sites: H; site's atoms: Ge and Sn)", "what_changes": "the site", "about": "These values are gathered from the members' own records, and the series may have further members that aren't given here. A pair of members is compared in the methods that have both. The methods disagree on it if two put it in opposite orders, each by more than any stated margin, and it's otherwise too close to tell if one is within that margin. Signs are counted likewise. A percentage is null where the mean size is within the margin. Agreement between methods doesn't show that they're right.", "quantities": [{"quantity": "the barrier from the lowest earlier minimum on the surface to the saddle, in eV", "methods_and_checks": [{"for": ["at facing atoms of two dimer rows (Ge–H and Sn–H)", "at neighbouring atoms of two dimers in one row (Ge–H and Sn–H)", "at the two atoms of one dimer (Ge–H and Sn–H)", "with one atom from each of two neighbouring top atoms that aren't dimerised (GeH–H and SnH–H)"], "about": "Plane-wave PAW DFT on slabs in the DFT code, with no zero-point terms. A learned potential proposed the structures, r²SCAN+rVV10 converged them, and any other method is a single point on those. This sort of step missed our check against measurements. Against 6 measured barriers to the desorption of H₂ from Si, Ge and diamond, and of HCl and HBr from Ge, with zero-point terms added and the lowest of our mechanisms for each, r²SCAN+rVV10 was off by 0.33 eV on average (15% of their mean size), and too high in 4. On the same structures the error was 0.34 eV (15%) in HSE06-D3(BJ), 0.43 eV (19%) in rev-vdW-DF2, 0.49 eV (21%) in RPBE. Of 8 differences over 0.3 eV between those cases, r²SCAN+rVV10 had the right sign in 8, and was off by 0.63 eV (39%) on average. Most of the references rest on desorption peaks with an assumed prefactor, and are uncertain by about 15%. The largest misses, on diamond, are each for one mechanism. RPBE has no dispersion term, so can put a state that dispersion binds, as it does a large adsorbed molecule, far too high. The methods' agreement is therefore also counted without it. A value “on a cluster” is a hybrid's on the slab, corrected to the named method on a cluster that is cut from it, and so isn't independent of that hybrid's."}, {"for": ["with both atoms from the first of two neighbouring top atoms that aren't dimerised (GeH–H and SnH–H)"], "about": "Plane-wave PAW DFT on slabs in the DFT code, with no zero-point terms. A learned potential proposed the structures, r²SCAN+rVV10 converged them, and any other method is a single point on those. This sort of step missed our check against measurements. Against 6 measured barriers to the desorption of H₂ from Si, Ge and diamond, and of HCl and HBr from Ge, with zero-point terms added and the lowest of our mechanisms for each, r²SCAN+rVV10 was off by 0.33 eV on average (15% of their mean size), and too high in 4. On the same structures the error was 0.34 eV (15%) in HSE06-D3(BJ), 0.43 eV (19%) in rev-vdW-DF2, 0.49 eV (21%) in RPBE. Of 8 differences over 0.3 eV between those cases, r²SCAN+rVV10 had the right sign in 8, and was off by 0.63 eV (39%) on average. Most of the references rest on desorption peaks with an assumed prefactor, and are uncertain by about 15%. The largest misses, on diamond, are each for one mechanism. RPBE has no dispersion term, so can put a state that dispersion binds, as it does a large adsorbed molecule, far too high. The methods' agreement is therefore also counted without it."}], "members": [{"member": "at facing atoms of two dimer rows (Ge–H and Sn–H)", "r²SCAN+rVV10": 1.68, "HSE06-D3(BJ)": 1.8, "rev-vdW-DF2": 1.33, "RPBE": 1.4, "ωB97M-V on a cluster": 2.29}, {"member": "at neighbouring atoms of two dimers in one row (Ge–H and Sn–H)", "r²SCAN+rVV10": 1.33, "HSE06-D3(BJ)": 1.47, "rev-vdW-DF2": 1.08, "RPBE": 1.15, "ωB97M-V on a cluster": 1.9}, {"member": "at the two atoms of one dimer (Ge–H and Sn–H)", "note": "Its own record lists a doubt.", "r²SCAN+rVV10": 1.81, "HSE06-D3(BJ)": 1.85, "rev-vdW-DF2": 1.54, "RPBE": 1.59, "ωB97M-V on a cluster": 2.08}, {"member": "with both atoms from the first of two neighbouring top atoms that aren't dimerised (GeH–H and SnH–H)", "note": "Its own record lists a doubt.", "r²SCAN+rVV10": 1.66, "HSE06-D3(BJ)": 1.73, "rev-vdW-DF2": 1.49, "RPBE": 1.55, "ωB97M-V": 1.82}, {"member": "with one atom from each of two neighbouring top atoms that aren't dimerised (GeH–H and SnH–H)", "r²SCAN+rVV10": 1.67, "HSE06-D3(BJ)": 1.67, "rev-vdW-DF2": 1.34, "RPBE": 1.35, "ωB97M-V on a cluster": 1.77}], "agreement": {"margin": 0.03, "all methods but RPBE and ωB97M-V on a cluster": {"on_each_member's_sign": {"agree": 5, "disagree": 0}, "on_each_pair's_order": {"agree": 7, "disagree": 1, "too_close_to_tell": 2}}, "all methods": {"on_each_member's_sign": {"agree": 5, "disagree": 0}, "on_each_pair's_order": {"agree": 5, "disagree": 3, "too_close_to_tell": 2}}, "HSE06-D3(BJ) against r²SCAN+rVV10": {"on_each_member's_sign": {"agree": 5, "disagree": 0}, "on_each_pair's_order": {"agree": 7, "disagree": 0, "too_close_to_tell": 3}, "mean_difference": 0.074, "mean_absolute_difference_as_percent_of_the_mean_size": 4.5, "mean_absolute_difference_in_changes_between_members_as_percent_of_their_mean_size": 36.7}, "rev-vdW-DF2 against r²SCAN+rVV10": {"on_each_member's_sign": {"agree": 5, "disagree": 0}, "on_each_pair's_order": {"agree": 7, "disagree": 0, "too_close_to_tell": 3}, "mean_difference": -0.274, "mean_absolute_difference_as_percent_of_the_mean_size": 16.8, "mean_absolute_difference_in_changes_between_members_as_percent_of_their_mean_size": 44.9}, "RPBE against r²SCAN+rVV10": {"on_each_member's_sign": {"agree": 5, "disagree": 0}, "on_each_pair's_order": {"agree": 7, "disagree": 0, "too_close_to_tell": 3}, "mean_difference": -0.222, "mean_absolute_difference_as_percent_of_the_mean_size": 13.6, "mean_absolute_difference_in_changes_between_members_as_percent_of_their_mean_size": 53.1}, "ωB97M-V on a cluster against r²SCAN+rVV10": {"on_each_member's_sign": {"agree": 4, "disagree": 0}, "on_each_pair's_order": {"agree": 3, "disagree": 2, "too_close_to_tell": 1}, "mean_difference": 0.388, "mean_absolute_difference_as_percent_of_the_mean_size": 23.9, "mean_absolute_difference_in_changes_between_members_as_percent_of_their_mean_size": 126.2}}}, {"quantity": "the largest rise on the whole way from the reactants to the products, any desorption included, in eV", "methods_and_checks": [{"for": ["at facing atoms of two dimer rows (Ge–H and Sn–H)", "at neighbouring atoms of two dimers in one row (Ge–H and Sn–H)", "at the two atoms of one dimer (Ge–H and Sn–H)", "with one atom from each of two neighbouring top atoms that aren't dimerised (GeH–H and SnH–H)"], "about": "Plane-wave PAW DFT on slabs in the DFT code, with no zero-point terms. A learned potential proposed the structures, r²SCAN+rVV10 converged them, and any other method is a single point on those. This sort of step missed our check against measurements. Against 6 measured barriers to the desorption of H₂ from Si, Ge and diamond, and of HCl and HBr from Ge, with zero-point terms added and the lowest of our mechanisms for each, r²SCAN+rVV10 was off by 0.33 eV on average (15% of their mean size), and too high in 4. On the same structures the error was 0.34 eV (15%) in HSE06-D3(BJ), 0.43 eV (19%) in rev-vdW-DF2, 0.49 eV (21%) in RPBE. Of 8 differences over 0.3 eV between those cases, r²SCAN+rVV10 had the right sign in 8, and was off by 0.63 eV (39%) on average. Most of the references rest on desorption peaks with an assumed prefactor, and are uncertain by about 15%. The largest misses, on diamond, are each for one mechanism. RPBE has no dispersion term, so can put a state that dispersion binds, as it does a large adsorbed molecule, far too high. The methods' agreement is therefore also counted without it. A value “on a cluster” is a hybrid's on the slab, corrected to the named method on a cluster that is cut from it, and so isn't independent of that hybrid's."}, {"for": ["with both atoms from the first of two neighbouring top atoms that aren't dimerised (GeH–H and SnH–H)"], "about": "Plane-wave PAW DFT on slabs in the DFT code, with no zero-point terms. A learned potential proposed the structures, r²SCAN+rVV10 converged them, and any other method is a single point on those. This sort of step missed our check against measurements. Against 6 measured barriers to the desorption of H₂ from Si, Ge and diamond, and of HCl and HBr from Ge, with zero-point terms added and the lowest of our mechanisms for each, r²SCAN+rVV10 was off by 0.33 eV on average (15% of their mean size), and too high in 4. On the same structures the error was 0.34 eV (15%) in HSE06-D3(BJ), 0.43 eV (19%) in rev-vdW-DF2, 0.49 eV (21%) in RPBE. Of 8 differences over 0.3 eV between those cases, r²SCAN+rVV10 had the right sign in 8, and was off by 0.63 eV (39%) on average. Most of the references rest on desorption peaks with an assumed prefactor, and are uncertain by about 15%. The largest misses, on diamond, are each for one mechanism. RPBE has no dispersion term, so can put a state that dispersion binds, as it does a large adsorbed molecule, far too high. The methods' agreement is therefore also counted without it."}], "members": [{"member": "at facing atoms of two dimer rows (Ge–H and Sn–H)", "r²SCAN+rVV10": 1.68, "HSE06-D3(BJ)": 1.8, "rev-vdW-DF2": 1.33, "RPBE": 1.4, "ωB97M-V on a cluster": 2.29}, {"member": "at neighbouring atoms of two dimers in one row (Ge–H and Sn–H)", "r²SCAN+rVV10": 1.33, "HSE06-D3(BJ)": 1.47, "rev-vdW-DF2": 1.08, "RPBE": 1.15, "ωB97M-V on a cluster": 1.9}, {"member": "at the two atoms of one dimer (Ge–H and Sn–H)", "note": "Its own record lists a doubt.", "r²SCAN+rVV10": 1.81, "HSE06-D3(BJ)": 1.85, "rev-vdW-DF2": 1.54, "RPBE": 1.59, "ωB97M-V on a cluster": 2.08}, {"member": "with both atoms from the first of two neighbouring top atoms that aren't dimerised (GeH–H and SnH–H)", "note": "Its own record lists a doubt.", "r²SCAN+rVV10": 1.66, "HSE06-D3(BJ)": 1.73, "rev-vdW-DF2": 1.49, "RPBE": 1.55, "ωB97M-V": 1.82}, {"member": "with one atom from each of two neighbouring top atoms that aren't dimerised (GeH–H and SnH–H)", "r²SCAN+rVV10": 1.67, "HSE06-D3(BJ)": 1.67, "rev-vdW-DF2": 1.34, "RPBE": 1.35, "ωB97M-V on a cluster": 1.77}], "agreement": {"margin": 0.03, "all methods but RPBE and ωB97M-V on a cluster": {"on_each_member's_sign": {"agree": 5, "disagree": 0}, "on_each_pair's_order": {"agree": 7, "disagree": 1, "too_close_to_tell": 2}}, "all methods": {"on_each_member's_sign": {"agree": 5, "disagree": 0}, "on_each_pair's_order": {"agree": 5, "disagree": 3, "too_close_to_tell": 2}}, "HSE06-D3(BJ) against r²SCAN+rVV10": {"on_each_member's_sign": {"agree": 5, "disagree": 0}, "on_each_pair's_order": {"agree": 7, "disagree": 0, "too_close_to_tell": 3}, "mean_difference": 0.074, "mean_absolute_difference_as_percent_of_the_mean_size": 4.5, "mean_absolute_difference_in_changes_between_members_as_percent_of_their_mean_size": 36.7}, "rev-vdW-DF2 against r²SCAN+rVV10": {"on_each_member's_sign": {"agree": 5, "disagree": 0}, "on_each_pair's_order": {"agree": 7, "disagree": 0, "too_close_to_tell": 3}, "mean_difference": -0.274, "mean_absolute_difference_as_percent_of_the_mean_size": 16.8, "mean_absolute_difference_in_changes_between_members_as_percent_of_their_mean_size": 44.9}, "RPBE against r²SCAN+rVV10": {"on_each_member's_sign": {"agree": 5, "disagree": 0}, "on_each_pair's_order": {"agree": 7, "disagree": 0, "too_close_to_tell": 3}, "mean_difference": -0.222, "mean_absolute_difference_as_percent_of_the_mean_size": 13.6, "mean_absolute_difference_in_changes_between_members_as_percent_of_their_mean_size": 53.1}, "ωB97M-V on a cluster against r²SCAN+rVV10": {"on_each_member's_sign": {"agree": 4, "disagree": 0}, "on_each_pair's_order": {"agree": 3, "disagree": 2, "too_close_to_tell": 1}, "mean_difference": 0.388, "mean_absolute_difference_as_percent_of_the_mean_size": 23.9, "mean_absolute_difference_in_changes_between_members_as_percent_of_their_mean_size": 126.2}}}, {"quantity": "the reaction energy, in eV", "methods_and_checks": [{"for": ["at facing atoms of two dimer rows (Ge–H and Sn–H)", "at neighbouring atoms of two dimers in one row (Ge–H and Sn–H)", "at the two atoms of one dimer (Ge–H and Sn–H)", "with one atom from each of two neighbouring top atoms that aren't dimerised (GeH–H and SnH–H)"], "about": "Plane-wave PAW DFT on slabs in the DFT code, with no zero-point terms. A learned potential proposed the structures, r²SCAN+rVV10 converged them, and any other method is a single point on those. This sort of step missed our check against measurements. Against 6 measured barriers to the desorption of H₂ from Si, Ge and diamond, and of HCl and HBr from Ge, with zero-point terms added and the lowest of our mechanisms for each, r²SCAN+rVV10 was off by 0.33 eV on average (15% of their mean size), and too high in 4. On the same structures the error was 0.34 eV (15%) in HSE06-D3(BJ), 0.43 eV (19%) in rev-vdW-DF2, 0.49 eV (21%) in RPBE. Of 8 differences over 0.3 eV between those cases, r²SCAN+rVV10 had the right sign in 8, and was off by 0.63 eV (39%) on average. Most of the references rest on desorption peaks with an assumed prefactor, and are uncertain by about 15%. The largest misses, on diamond, are each for one mechanism. RPBE has no dispersion term, so can put a state that dispersion binds, as it does a large adsorbed molecule, far too high. The methods' agreement is therefore also counted without it. A value “on a cluster” is a hybrid's on the slab, corrected to the named method on a cluster that is cut from it, and so isn't independent of that hybrid's."}, {"for": ["with both atoms from the first of two neighbouring top atoms that aren't dimerised (GeH–H and SnH–H)"], "about": "Plane-wave PAW DFT on slabs in the DFT code, with no zero-point terms. A learned potential proposed the structures, r²SCAN+rVV10 converged them, and any other method is a single point on those. This sort of step missed our check against measurements. Against 6 measured barriers to the desorption of H₂ from Si, Ge and diamond, and of HCl and HBr from Ge, with zero-point terms added and the lowest of our mechanisms for each, r²SCAN+rVV10 was off by 0.33 eV on average (15% of their mean size), and too high in 4. On the same structures the error was 0.34 eV (15%) in HSE06-D3(BJ), 0.43 eV (19%) in rev-vdW-DF2, 0.49 eV (21%) in RPBE. Of 8 differences over 0.3 eV between those cases, r²SCAN+rVV10 had the right sign in 8, and was off by 0.63 eV (39%) on average. Most of the references rest on desorption peaks with an assumed prefactor, and are uncertain by about 15%. The largest misses, on diamond, are each for one mechanism. RPBE has no dispersion term, so can put a state that dispersion binds, as it does a large adsorbed molecule, far too high. The methods' agreement is therefore also counted without it."}], "members": [{"member": "at facing atoms of two dimer rows (Ge–H and Sn–H)", "r²SCAN+rVV10": 1.34, "HSE06-D3(BJ)": 1.42, "rev-vdW-DF2": 1.13, "RPBE": 1.0}, {"member": "at neighbouring atoms of two dimers in one row (Ge–H and Sn–H)", "r²SCAN+rVV10": 1.22, "HSE06-D3(BJ)": 1.25, "rev-vdW-DF2": 0.77, "RPBE": 0.66, "ωB97M-V on a cluster": 1.39}, {"member": "at the two atoms of one dimer (Ge–H and Sn–H)", "note": "Its own record lists a doubt.", "r²SCAN+rVV10": 1.03, "HSE06-D3(BJ)": 1.04, "rev-vdW-DF2": 0.6, "RPBE": 0.49, "ωB97M-V on a cluster": 1.17}, {"member": "with both atoms from the first of two neighbouring top atoms that aren't dimerised (GeH–H and SnH–H)", "note": "Its own record lists a doubt.", "r²SCAN+rVV10": 0.68, "HSE06-D3(BJ)": 0.72, "rev-vdW-DF2": 0.37, "RPBE": 0.21, "ωB97M-V": 0.91}, {"member": "with one atom from each of two neighbouring top atoms that aren't dimerised (GeH–H and SnH–H)", "r²SCAN+rVV10": -0.27, "HSE06-D3(BJ)": -0.23, "rev-vdW-DF2": -0.34, "RPBE": -0.52, "ωB97M-V on a cluster": -0.18}], "agreement": {"margin": 0.03, "all methods but RPBE and ωB97M-V on a cluster": {"on_each_member's_sign": {"agree": 5, "disagree": 0}, "on_each_pair's_order": {"agree": 10, "disagree": 0}}, "all methods": {"on_each_member's_sign": {"agree": 5, "disagree": 0}, "on_each_pair's_order": {"agree": 10, "disagree": 0}}, "HSE06-D3(BJ) against r²SCAN+rVV10": {"on_each_member's_sign": {"agree": 5, "disagree": 0}, "on_each_pair's_order": {"agree": 10, "disagree": 0}, "mean_difference": 0.04, "mean_absolute_difference_as_percent_of_the_mean_size": 4.4, "mean_absolute_difference_in_changes_between_members_as_percent_of_their_mean_size": 4.0}, "rev-vdW-DF2 against r²SCAN+rVV10": {"on_each_member's_sign": {"agree": 5, "disagree": 0}, "on_each_pair's_order": {"agree": 10, "disagree": 0}, "mean_difference": -0.294, "mean_absolute_difference_as_percent_of_the_mean_size": 32.4, "mean_absolute_difference_in_changes_between_members_as_percent_of_their_mean_size": 26.1}, "RPBE against r²SCAN+rVV10": {"on_each_member's_sign": {"agree": 5, "disagree": 0}, "on_each_pair's_order": {"agree": 10, "disagree": 0}, "mean_difference": -0.432, "mean_absolute_difference_as_percent_of_the_mean_size": 47.6, "mean_absolute_difference_in_changes_between_members_as_percent_of_their_mean_size": 21.8}, "ωB97M-V on a cluster against r²SCAN+rVV10": {"on_each_member's_sign": {"agree": 3, "disagree": 0}, "on_each_pair's_order": {"agree": 3, "disagree": 0}, "mean_difference": 0.133, "mean_absolute_difference_as_percent_of_the_mean_size": 15.9, "mean_absolute_difference_in_changes_between_members_as_percent_of_their_mean_size": 5.4}}}]}